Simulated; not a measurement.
{"formula": "K6PuBr8", "space_group": "R-3", "property": "refractive index and optical absorption", "method": {"name": "r²SCAN+rVV10 by independent particles, moved to HSE06's gap, without excitons, local fields, phonons or spin–orbit coupling", "program": "dft", "known_error": "In our test on PbTe, whose gap spin–orbit coupling nearly closes, this method falsely made it a solar cell of 28% efficiency."}, "notes": ["Spin–orbit coupling, which is left out, splits a partly filled f shell, and may change the gap and this spectrum markedly.", "The onsets share the error of HSE06's gap. We have no test on such magnets, and in our tests on four magnetic dioxides of actinides HSE06 missed the measured gap by 0.3 eV on average.", "The remaining notes are on the crystal's structure and ground state.", "A partly filled 5f shell has several states in r²SCAN, and a calculation can end in one that is up to 0.1 eV per atom above the lowest, with another gap and another ranking of the magnetic orders. In our tests, r²SCAN put plutonium's dihalides, Pu₂Cl₅ and Pu₂Br₅ 50 to 150 meV per atom below mixtures of the metal and the trihalide. That is doubtful, since a study of the phase diagram of Pu and PuCl₃ found no lower chloride (Los Alamos report LADC-5728).", "r²SCAN puts the filled 5f levels of plutonium too high and the empty ones too low, so the real gap may be much wider than r²SCAN's, as it was by 1.5 to 2 eV in our tests of three dioxides.", "With spin–orbit coupling a gap in r²SCAN+rVV10 is usually too narrow, so it needn't be nearer the real one than the gap without.", "r²SCAN+rVV10 can choose the wrong magnetic order, or give one to a crystal that really has none."], "caution": "Some of these results are doubtful; see the notes after them.", "values": {"refractive_index_at_long_wavelengths": 1.7, "electronic_permittivity": 2.9, "refractive_index_at_589_nm": 1.88, "refractive_index_at_589_nm_by_polarisation": {"across c": 1.87, "along c": 1.9}, "birefringence_at_long_wavelengths": 0.012, "birefringence_at_589_nm": 0.031, "abbe_number": null, "onset_of_direct_absorption_at_1_per_μm_eV": 2.13, "onset_above_band_gap_eV": 0.62, "onset_of_direct_absorption_at_10_per_μm_eV": 2.32, "direct_absorption_at_589_nm_per_μm": 0.6, "efficiency_of_an_ideal_solar_cell_0.5_μm_thick_by_direct_absorption_percent": 17.6}, "structure": {"cell": {"a": 9.647, "c": 19.312}, "sites": [["K", "18f", 0.0142, 0.4022, 0.9211], ["Pu", "3a", 0, 0, 0], ["Br", "6c", 0, 0, 0.3386], ["Br", "18f", 0.0091, 0.2606, 0.088]], "relaxed_in": "r²SCAN+rVV10", "starting_structure": "a calculated one from the Alexandria database"}, "ground_state": {"method": "r²SCAN+rVV10", "program": "dft", "energy_above_hull_meV_per_atom": 43, "magnetic_order": "ferromagnetic", "kind_of_order_is_decided_in_this_method": false}, "notes_on_the_results": {"notes": ["Spin–orbit coupling takes much of r²SCAN+rVV10's gap, so this spectrum, which lacks it, may be far from the real one.", "Every transition is moved up by 1.25 eV, which makes the least direct gap 1.51 eV, as in HSE06. That is also its band gap.", "The transition across r²SCAN+rVV10's least direct gap, at Γ, is weak: its Kane energy 2|p|²/m is 0.03 eV, as a mean over polarisations (0.05 across c and 0.00 along c). That is summed over the 2 transitions within about 0.03 eV of the lowest. No transition at that point up to 3.0 eV higher has a mean Kane energy of 1 eV.", "Direct absorption that is under 1 per μm, but can still matter in a thick piece, begins at the least direct gap of 1.51 eV.", "The polarisations' onsets lie close together: their spread, from where one reaches 1 per μm to where all do, is 0.01 eV.", "Up to 9 eV, the mean ε₂, smoothed by 0.1 eV, has peaks of 0.92 at 2.3 eV, 0.58 at 2.9 eV and 0.43 at 3.3 eV.", "Light of 589 nm lies above the direct gap, so the index there is the real part of a complex one, which we haven't tested and which can change fast with the wavelength. The mean index doesn't rise from 656 nm to 486, where it is 1.78 and 1.66, so it has no Abbe number.", "Sunlight (AM1.5G) offers 28.8 mA/cm² above the band gap of 1.51 eV, of which a film 500 nm thick on a mirror, with no reflection at its front, absorbs 16.0. With only the radiative loss of a perfect absorber with that gap, a film's efficiency would be 17.6%. That is as uncertain as the absorption near the edge.", "The shift exceeds the gap that it corrects, so the strength of the absorption near the edge is uncertain. Where that absorption is strong, the index is uncertain too, even at long wavelengths. In a magnet one shift for all transitions is crude, and those within an ion's own shell, which colour many such crystals, are missing. With Pu, spin–orbit coupling could lower the edge by anything from almost nothing to about 1.2 eV, and no value from this spectrum is corrected for that. If p, d or f levels of Pu form a band edge, spin–orbit coupling mixes them, which can brighten a weak or forbidden transition, though not one that parity forbids. r²SCAN+rVV10 misplaces the f levels of Pu, so the transitions from or to them are unreliable.", "The remaining notes are on the crystal's structure and ground state.", "The ground state's moments on plutonium are the spins alone, without the orbital moments that spin–orbit coupling brings. The real moments on plutonium, and their order, may be quite different, or they may vanish.", "The magnetic order is undecided, since the lowest states are too close to rank with confidence. The spins lie 8.5 Å or more apart and hardly couple, so they would be paramagnetic at all but the lowest temperatures.", "The gap depends on the order: in r²SCAN+rVV10 and on the same k-points, another state, with opposed spins and no net moment, has a gap that is 0.06 eV wider."]}, "run_times": {"this_property": ["HSE06 single point with band energies (15 atoms, 3×3×3 k-mesh, bands at 3 k-points, spin-polarised): 7.5 min on 16 vCPUs (Intel Xeon).", "HSE06 single point with band energies (15 atoms, 3×3×3 k-mesh, bands at 3 k-points, spin-polarised): 3.7 min on 32 vCPUs (Intel Xeon).", "PBEsol+U single point, 6 runs (15 atoms, 9 k-points, spin-polarised): 16 s to 3.0 min each on 4 vCPUs (Intel Xeon), summing to 9.4 min.", "PBEsol+U search for the lowest filling of the orbitals (15 atoms, 9 k-points, spin-polarised, light settings): 4.2 min on 4 vCPUs (Intel Xeon).", "r²SCAN+rVV10 single point with independent-particle optics, 2 runs (15 atoms, 80 k-points, spin-polarised): 69 s (1 k-point for the optics, 33 empty bands) and 11 min (101 empty bands, k·p interpolation between the k-points) on 16 vCPUs (Intel Xeon).", "Together these used 8.1 vCPU-hours."]}}